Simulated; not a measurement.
{"material": "amorphous GeO₂ on monolayer MoSe₂", "family": "amorphous insulators on monolayer channels", "design": {"channel": "MoSe2", "host": "Ge", "guest": null, "share": 0.4, "nitrogen": 0}, "what": "one periodic stack of amorphous GeO₂ and monolayer MoSe₂, with two interfaces", "formula": "Mo12Ge45H8O94Se24", "method": "A stack is periodic, with one perfect trigonal prismatic sheet of 12 formula units between the two faces of a film of the insulator. The film was melted and quenched alone by the learned potential PET-MAD, with every mass set to 25 u, and four hydrogens on each face, which extra anions balance (two H₂O in an oxide). Restraints kept it within 21 Å, the anions apart, and each hydrogen on an anion near its face. That potential, with D3's dispersion, laid the sheet on the film and set the stack's height. Then r²SCAN+rVV10 relaxed its atoms for up to about eight steps at Γ, and r²SCAN at one other k-point lined up the sheet and the film's middle by the potentials at their atoms. The insulator's edges are medians over 6 cells of the glass alone, which PET-MAD quenched and r²SCAN relaxed. They are from PBE0 with 1/ε∞ of exact exchange, in one snapshot of PET-MAD's zero-point and 300 K vibrations. The sheet is cut from the 2H crystal, as r²SCAN+rVV10 relaxes that. Its edges are the free sheet's in HSE06, each moved as spin–orbit coupling moves r²SCAN's. The code is our DFT code, but for the crystal, the spin–orbit shifts and the glass's ε∞, which are VASP's.", "check_against_measurements": {"summary": "This method failed its check, against 20 barriers for holes by photoemission on MoS₂ and WS₂ of one or more layers. A change of insulator was 1.31 eV off (root mean square), where 0.5 was allowed and predicting no change gives 1.28. The values were 1.0 eV off, and the worst, one each of TiO₂ and ZnO, 2.5 eV. Three changes of channel on silica were 0.95 eV off, against 0.57. Six conduction edges by internal photoemission were from 0.4 eV too low to 1.4 eV too high. These figures are from before hydrogen was tethered to the anions in the melt. The channel's gap, which the barrier for electrons subtracts, is unchecked, as are the density, the permittivity and the bonds.", "properties": {}}, "caveats": ["The barriers rest on the dipoles of the film's faces, which the potential and the assumed amount of hydrogen set, and the standard errors leave that out. The potential feels no long-range field, and nothing keeps a film unpolarised. So a stack's barriers are for the film's middle, between faces whose own can differ by 2 eV. An insulator that is grown on a sheet may meet it quite differently, and its screening of the sheet's gap isn't included.", "A stack has a gap if r²SCAN gives it over 0.3 eV at its one k-point. The others are averaged in, and the mean is unsound if they are the majority.", "By our own rule, a cell is partly crystallised if its cations' strongest Bragg peak is over half a perfect crystal's. Glassy ones have 0.15 to 0.4 of it, and some lie between.", "The hybrid's gaps of these glasses can miss those of real films by about 2 eV either way. Silica's is 9.9 eV against a measured 8.9 (Afanas'ev and Stesmans, 2000).", "The quick quench leaves defects in some films, such as molecules of water, or silicon with under four anions."], "this_stack": {"electron_barrier_ev": 0.698, "hole_barrier_ev": 4.148, "r2scan_gap_at_one_k_point_ev": 1.216}, "mean_of_all_stacks": {"electron_barrier_ev": 0.182, "hole_barrier_ev": 4.664, "percent_with_a_gap": 81.25}, "partly_crystallised": false, "strongest_bragg_peak_of_the_cations": 0.188, "closest_pair_across_without_hydrogen": {"atoms": "Se–O", "angstrom": 2.95}, "hydrogens_on_no_anion": 0, "oxygens_with_two_or_more_hydrogens": 0, "quench_ps": 14.7, "structure_from_learned_potential": {"lattice_angstrom": [[11.46, 0.0, 0.0], [-5.73, 9.924, 0.0], [0.0, 0.0, 29.583]], "sites_fractional": [["Mo", 0.1584, 0.6552, 0.0501], ["Se", 0.8247, 0.3214, 0.9944], ["Se", 0.8254, 0.3234, 0.1064], ["Mo", 0.3238, 0.9876, 0.0512], ["Se", 0.991, 0.6566, 0.9944], ["Se", 0.9909, 0.6532, 0.1057], ["Mo", 0.1573, 0.1562, 0.0518], ["Se", 0.8246, 0.8227, 0.9951], ["Se", 0.8231, 0.8212, 0.1071], ["Mo", 0.325, 0.4897, 0.0506], ["Se", 0.9915, 0.1553, 0.9952], ["Se", 0.9906, 0.1565, 0.1073], ["Mo", 0.4913, 0.8215, 0.0509], ["Se", 0.1584, 0.4884, 0.9943], ["Se", 0.1584, 0.4896, 0.1064], ["Mo", 0.4915, 0.3224, 0.0506], ["Se", 0.1556, 0.9893, 0.9968], ["Se", 0.1572, 0.9881, 0.1075], ["Mo", 0.6575, 0.6554, 0.0507], ["Se", 0.324, 0.3216, 0.9949], ["Se", 0.3256, 0.324, 0.1067], ["Mo", 0.8246, 0.9888, 0.0513], ["Se", 0.4914, 0.6557, 0.9946], ["Se", 0.4912, 0.6554, 0.1069], ["Mo", 0.6589, 0.1557, 0.0507], ["Se", 0.3257, 0.8226, 0.995], ["Se", 0.324, 0.8206, 0.1065], ["Mo", 0.8244, 0.4882, 0.05], ["Se", 0.4908, 0.1546, 0.9951], ["Se", 0.4917, 0.1551, 0.1064], ["Mo", 0.9898, 0.8212, 0.0515], ["Se", 0.6571, 0.4888, 0.9943], ["Se", 0.6584, 0.4886, 0.1062], ["Mo", 0.9916, 0.3227, 0.0507], ["Se", 0.6586, 0.9885, 0.9952], ["Se", 0.6575, 0.9889, 0.1069], ["Ge", 0.8804, 0.7555, 0.2297], ["Ge", 0.4842, 0.236, 0.6866], ["O", 0.5016, 0.2558, 0.5454], ["O", 0.5939, 0.6548, 0.4637], ["O", 0.863, 0.7089, 0.2873], ["O", 0.9124, 0.5721, 0.6784], ["O", 0.2207, 0.6988, 0.253], ["O", 0.322, 0.575, 0.4516], ["O", 0.6077, 0.6875, 0.2938], ["O", 0.3278, 0.5803, 0.3154], ["Ge", 0.4882, 0.7154, 0.3196], ["O", 0.1697, 0.9705, 0.736], ["O", 0.0204, 0.0453, 0.4239], ["O", 0.3537, 0.8666, 0.7617], ["O", 0.9917, 0.2329, 0.6614], ["O", 0.2685, 0.0112, 0.5587], ["O", 0.2947, 0.7985, 0.3608], ["O", 0.284, 0.987, 0.9164], ["O", 0.537, 0.5096, 0.3806], ["Ge", 0.375, 0.167, 0.586], ["O", 0.9873, 0.4116, 0.739], ["O", 0.2575, 0.8537, 0.6719], ["O", 0.4853, 0.1295, 0.7289], ["Ge", 0.6153, 0.9332, 0.4073], ["Ge", 0.1918, 0.0984, 0.4187], ["O", 0.8166, 0.2954, 0.6592], ["O", 0.1498, 0.356, 0.8476], ["O", 0.6635, 0.6485, 0.7943], ["O", 0.5784, 0.7139, 0.708], ["O", 0.1392, 0.8862, 0.2855], ["O", 0.5946, 0.9117, 0.4641], ["O", 0.5559, 0.3513, 0.4547], ["Ge", 0.1491, 0.0224, 0.7896], ["O", 0.2938, 0.2753, 0.4161], ["O", 0.5264, 0.3575, 0.7826], ["Ge", 0.6313, 0.7607, 0.7641], ["O", 0.6825, 0.7114, 0.8903], ["O", 0.2347, 0.0212, 0.461], ["Ge", 0.9358, 0.2846, 0.6135], ["O", 0.7963, 0.1658, 0.5815], ["O", 0.6304, 0.4598, 0.8655], ["Ge", 0.0696, 0.5767, 0.5626], ["O", 0.579, 0.0327, 0.798], ["O", 0.6388, 0.383, 0.6886], ["O", 0.3065, 0.2266, 0.2914], ["O", 0.5503, 0.965, 0.5543], ["O", 0.2093, 0.7105, 0.5886], ["O", 0.7769, 0.9294, 0.5404], ["O", 0.6961, 0.5367, 0.5199], ["Ge", 0.7127, 0.1431, 0.8337], ["Ge", 0.9002, 0.8952, 0.5613], ["O", 0.0744, 0.3063, 0.5774], ["O", 0.8548, 0.1259, 0.8288], ["O", 0.937, 0.9263, 0.2198], ["O", 0.4688, 0.1677, 0.8596], ["O", 0.3629, 0.2765, 0.7047], ["O", 0.3856, 0.8719, 0.8584], ["O", 0.5205, 0.7707, 0.8027], ["Ge", 0.3679, 0.3201, 0.7611], ["Ge", 0.1248, 0.6863, 0.373], ["O", 0.5894, 0.4193, 0.2693], ["Ge", 0.9234, 0.2538, 0.7119], ["Ge", 0.1653, 0.0129, 0.515], ["Ge", 0.2881, 0.4872, 0.8207], ["O", 0.9702, 0.4504, 0.6], ["Ge", 0.1793, 0.5634, 0.2897], ["O", 0.9534, 0.95, 0.3337], ["O", 0.9638, 0.6337, 0.5429], ["O", 0.0862, 0.6937, 0.7478], ["O", 0.4228, 0.7356, 0.6371], ["O", 0.988, 0.9806, 0.8061], ["O", 0.3372, 0.4539, 0.7676], ["O", 0.7814, 0.0105, 0.3895], ["Ge", 0.4689, 0.3489, 0.407], ["Ge", 0.9972, 0.8272, 0.3207], ["O", 0.7297, 0.4608, 0.6034], ["O", 0.0088, 0.0292, 0.5965], ["Ge", 0.8998, 0.0558, 0.7836], ["Ge", 0.3534, 0.1456, 0.3315], ["O", 0.1093, 0.4118, 0.2607], ["Ge", 0.2173, 0.8488, 0.7292], ["O", 0.423, 0.5236, 0.8574], ["Ge", 0.1282, 0.1921, 0.5759], ["Ge", 0.0343, 0.5595, 0.7105], ["Ge", 0.5963, 0.5875, 0.849], ["O", 0.2837, 0.2448, 0.6028], ["O", 0.3895, 0.2015, 0.2065], ["O", 0.1684, 0.5781, 0.6763], ["O", 0.0046, 0.7234, 0.2087], ["O", 0.4117, 0.0495, 0.3034], ["O", 0.8203, 0.7396, 0.5886], ["O", 0.108, 0.6249, 0.4271], ["Ge", 0.7796, 0.4262, 0.655], ["O", 0.2856, 0.925, 0.2024], ["Ge", 0.5926, 0.0659, 0.739], ["Ge", 0.4782, 0.8516, 0.5106], ["O", 0.5092, 0.8689, 0.3015], ["Ge", 0.4206, 0.3198, 0.2489], ["O", 0.1257, 0.5326, 0.514], ["O", 0.3217, 0.8097, 0.4864], ["O", 0.2519, 0.6179, 0.814], ["Ge", 0.4315, 0.9357, 0.3358], ["O", 0.1598, 0.1632, 0.5192], ["O", 0.5487, 0.7587, 0.3795], ["Ge", 0.5681, 0.8254, 0.6692], ["O", 0.4594, 0.7001, 0.5324], ["O", 0.765, 0.9228, 0.7554], ["Ge", 0.593, 0.5705, 0.2525], ["O", 0.9975, 0.8831, 0.517], ["O", 0.2189, 0.04, 0.3664], ["O", 0.7137, 0.6551, 0.2103], ["O", 0.4523, 0.1524, 0.6345], ["Ge", 0.2658, 0.7219, 0.644], ["O", 0.4227, 0.4707, 0.2313], ["O", 0.4902, 0.2549, 0.3648], ["Ge", 0.4376, 0.5809, 0.4922], ["O", 0.2538, 0.1939, 0.7969], ["Ge", 0.808, 0.5933, 0.5656], ["Ge", 0.7045, 0.9932, 0.5788], ["O", 0.6752, 0.1021, 0.8912], ["O", 0.2012, 0.9387, 0.8266], ["O", 0.5398, 0.0137, 0.3818], ["O", 0.697, 0.9103, 0.6298], ["Ge", 0.2175, 0.6385, 0.4702], ["O", 0.0024, 0.1822, 0.7466], ["O", 0.0202, 0.756, 0.3696], ["O", 0.7662, 0.1685, 0.7396], ["Ge", 0.6238, 0.6642, 0.4072], ["Ge", 0.3777, 0.787, 0.8081], ["O", 0.7947, 0.7684, 0.399], ["Ge", 0.3424, 0.9985, 0.861], ["O", 0.0708, 0.5576, 0.3322], ["O", 0.4104, 0.4304, 0.5142], ["Ge", 0.8891, 0.9436, 0.388], ["O", 0.7277, 0.3027, 0.824], ["Ge", 0.5844, 0.3185, 0.8313], ["Ge", 0.1619, 0.8076, 0.2374], ["O", 0.5465, 0.9436, 0.6984], ["Ge", 0.5427, 0.3927, 0.5115], ["H", 0.8938, 0.9599, 0.2398], ["H", 0.1816, 0.4082, 0.2451], ["H", 0.3111, 0.0178, 0.2095], ["H", 0.4509, 0.2357, 0.1811], ["H", 0.207, 0.8982, 0.9201], ["H", 0.6088, 0.1252, 0.9008], ["H", 0.6665, 0.7856, 0.8863], ["H", 0.0673, 0.3248, 0.8307]]}, "structure_after_r2scan": {"lattice_angstrom": [[11.46, 0.0, 0.0], [-5.73, 9.924, 0.0], [0.0, 0.0, 29.583]], "sites_fractional": [["Mo", 0.1124, 0.565, 0.0515], ["Se", 0.7799, 0.2326, 0.9954], ["Se", 0.7796, 0.2314, 0.1078], ["Mo", 0.2793, 0.8981, 0.0515], ["Se", 0.945, 0.5644, 0.9955], ["Se", 0.9454, 0.5635, 0.108], ["Mo", 0.112, 0.0649, 0.0514], ["Se", 0.7794, 0.7309, 0.9954], ["Se", 0.779, 0.7324, 0.1075], ["Mo", 0.2795, 0.399, 0.0513], ["Se", 0.9458, 0.0652, 0.995], ["Se", 0.9455, 0.0651, 0.1075], ["Mo", 0.4457, 0.7316, 0.0513], ["Se", 0.1127, 0.3989, 0.9951], ["Se", 0.113, 0.3987, 0.1076], ["Mo", 0.4454, 0.2315, 0.0513], ["Se", 0.1097, 0.8955, 0.9965], ["Se", 0.1128, 0.8986, 0.1078], ["Mo", 0.6121, 0.5651, 0.0516], ["Se", 0.2788, 0.2318, 0.9951], ["Se", 0.2782, 0.2319, 0.1073], ["Mo", 0.7792, 0.8984, 0.0512], ["Se", 0.4463, 0.5653, 0.995], ["Se", 0.4455, 0.5654, 0.1077], ["Mo", 0.6136, 0.0653, 0.0514], ["Se", 0.2788, 0.7317, 0.9951], ["Se", 0.2791, 0.7316, 0.1077], ["Mo", 0.7788, 0.3978, 0.0518], ["Se", 0.447, 0.0651, 0.9954], ["Se", 0.4466, 0.065, 0.1072], ["Mo", 0.9447, 0.7302, 0.0522], ["Se", 0.6124, 0.3984, 0.9953], ["Se", 0.6117, 0.398, 0.1078], ["Mo", 0.9461, 0.232, 0.0514], ["Se", 0.6127, 0.8983, 0.9949], ["Se", 0.6126, 0.898, 0.1075], ["Ge", 0.8955, 0.7507, 0.2271], ["Ge", 0.4982, 0.2721, 0.688], ["O", 0.5155, 0.2763, 0.5446], ["O", 0.6097, 0.6708, 0.4622], ["O", 0.8783, 0.7179, 0.2861], ["O", 0.928, 0.6041, 0.6759], ["O", 0.2392, 0.7057, 0.2575], ["O", 0.3384, 0.5986, 0.4513], ["O", 0.62, 0.6918, 0.2931], ["O", 0.341, 0.5833, 0.3173], ["Ge", 0.501, 0.7204, 0.3187], ["O", 0.181, 0.0129, 0.7322], ["O", 0.0367, 0.0548, 0.4236], ["O", 0.3688, 0.8985, 0.7567], ["O", 0.0027, 0.2622, 0.6653], ["O", 0.2875, 0.0359, 0.5611], ["O", 0.3103, 0.8073, 0.3614], ["O", 0.2608, 0.024, 0.9131], ["O", 0.5518, 0.5212, 0.3795], ["Ge", 0.3939, 0.1936, 0.5873], ["O", 0.0027, 0.4515, 0.7388], ["O", 0.2687, 0.8951, 0.6699], ["O", 0.4898, 0.1602, 0.7296], ["Ge", 0.6329, 0.944, 0.4062], ["Ge", 0.2085, 0.1102, 0.419], ["O", 0.8278, 0.3227, 0.6602], ["O", 0.1432, 0.3916, 0.8385], ["O", 0.6634, 0.6796, 0.7955], ["O", 0.5799, 0.7518, 0.7108], ["O", 0.1553, 0.8954, 0.2841], ["O", 0.6148, 0.927, 0.4633], ["O", 0.574, 0.3709, 0.4542], ["Ge", 0.1564, 0.0627, 0.7859], ["O", 0.3094, 0.2871, 0.4151], ["O", 0.5336, 0.3875, 0.7833], ["Ge", 0.6351, 0.7964, 0.7671], ["O", 0.6713, 0.7458, 0.8907], ["O", 0.2539, 0.0418, 0.4634], ["Ge", 0.9506, 0.3092, 0.6158], ["O", 0.8128, 0.1894, 0.5835], ["O", 0.6295, 0.4936, 0.8669], ["Ge", 0.0856, 0.6007, 0.5637], ["O", 0.5809, 0.063, 0.7985], ["O", 0.6548, 0.4175, 0.6903], ["O", 0.32, 0.2292, 0.2908], ["O", 0.5735, 0.9895, 0.553], ["O", 0.2184, 0.7426, 0.5887], ["O", 0.7989, 0.9535, 0.5421], ["O", 0.7067, 0.5596, 0.5206], ["Ge", 0.7097, 0.1688, 0.837], ["Ge", 0.9198, 0.9164, 0.5635], ["O", 0.088, 0.326, 0.5799], ["O", 0.8528, 0.1527, 0.8326], ["O", 0.9565, 0.9198, 0.2136], ["O", 0.468, 0.1998, 0.8616], ["O", 0.3795, 0.3179, 0.7038], ["O", 0.3812, 0.9067, 0.8582], ["O", 0.5257, 0.8063, 0.8063], ["Ge", 0.3799, 0.3603, 0.7606], ["Ge", 0.1398, 0.6995, 0.3741], ["O", 0.6008, 0.4204, 0.2719], ["Ge", 0.9293, 0.289, 0.7142], ["Ge", 0.1843, 0.0358, 0.5171], ["Ge", 0.291, 0.5246, 0.817], ["O", 0.9903, 0.4759, 0.6018], ["Ge", 0.191, 0.5672, 0.2931], ["O", 0.9732, 0.9623, 0.333], ["O", 0.9723, 0.6442, 0.5408], ["O", 0.0963, 0.7372, 0.7458], ["O", 0.4389, 0.783, 0.6363], ["O", 0.9959, 0.0151, 0.8054], ["O", 0.3517, 0.4961, 0.7651], ["O", 0.7989, 0.0206, 0.3885], ["Ge", 0.4846, 0.3612, 0.4061], ["Ge", 0.0126, 0.8375, 0.3187], ["O", 0.7416, 0.4791, 0.603], ["O", 0.0272, 0.0504, 0.5989], ["Ge", 0.9035, 0.0904, 0.787], ["Ge", 0.3691, 0.1533, 0.3318], ["O", 0.108, 0.4138, 0.2654], ["Ge", 0.2307, 0.8919, 0.7277], ["O", 0.4167, 0.5475, 0.8558], ["Ge", 0.1436, 0.2137, 0.5777], ["Ge", 0.0508, 0.5998, 0.7104], ["Ge", 0.5921, 0.6189, 0.8501], ["O", 0.3018, 0.2712, 0.6031], ["O", 0.4102, 0.2033, 0.2066], ["O", 0.1882, 0.621, 0.6775], ["O", 0.0212, 0.7146, 0.2106], ["O", 0.4283, 0.0584, 0.3035], ["O", 0.8391, 0.7592, 0.5897], ["O", 0.1243, 0.651, 0.43], ["Ge", 0.7926, 0.4544, 0.6561], ["O", 0.3058, 0.9232, 0.2031], ["Ge", 0.6023, 0.1024, 0.7401], ["Ge", 0.5008, 0.8729, 0.5104], ["O", 0.5211, 0.8733, 0.3004], ["Ge", 0.4353, 0.3214, 0.2482], ["O", 0.1501, 0.5589, 0.5165], ["O", 0.344, 0.8341, 0.4871], ["O", 0.258, 0.6577, 0.8105], ["Ge", 0.446, 0.942, 0.3349], ["O", 0.1739, 0.1836, 0.5208], ["O", 0.5656, 0.7692, 0.3782], ["Ge", 0.5815, 0.8644, 0.6704], ["O", 0.4806, 0.7205, 0.5319], ["O", 0.7668, 0.9599, 0.7581], ["Ge", 0.6072, 0.5712, 0.2535], ["O", 0.0175, 0.9038, 0.5194], ["O", 0.2378, 0.048, 0.3679], ["O", 0.7266, 0.6493, 0.2107], ["O", 0.4758, 0.1896, 0.6358], ["Ge", 0.2798, 0.7631, 0.6439], ["O", 0.4386, 0.473, 0.2312], ["O", 0.506, 0.2655, 0.3648], ["Ge", 0.4542, 0.6012, 0.491], ["O", 0.2581, 0.2339, 0.7945], ["Ge", 0.8211, 0.6118, 0.5654], ["Ge", 0.7245, 0.0167, 0.5798], ["O", 0.6629, 0.1128, 0.8926], ["O", 0.2134, 0.9758, 0.8193], ["O", 0.5559, 0.0223, 0.3805], ["O", 0.7121, 0.9308, 0.6304], ["Ge", 0.2365, 0.6631, 0.4717], ["O", 0.0044, 0.2171, 0.75], ["O", 0.0349, 0.7673, 0.3681], ["O", 0.7737, 0.2168, 0.7436], ["Ge", 0.6408, 0.6759, 0.4059], ["Ge", 0.3847, 0.8279, 0.8077], ["O", 0.8117, 0.7792, 0.3979], ["Ge", 0.3365, 0.0326, 0.8611], ["O", 0.0867, 0.5638, 0.3367], ["O", 0.4229, 0.4476, 0.5116], ["Ge", 0.907, 0.9544, 0.3868], ["O", 0.7277, 0.3305, 0.8295], ["Ge", 0.5857, 0.3505, 0.834], ["Ge", 0.179, 0.8101, 0.2378], ["O", 0.5785, 0.0004, 0.6941], ["Ge", 0.557, 0.4126, 0.5105], ["H", 0.8868, 0.9401, 0.2057], ["H", 0.16, 0.4113, 0.2401], ["H", 0.3291, 0.0168, 0.2073], ["H", 0.462, 0.2425, 0.1792], ["H", 0.1731, 0.9438, 0.9143], ["H", 0.5988, 0.1374, 0.9036], ["H", 0.6414, 0.8108, 0.8884], ["H", 0.0654, 0.3853, 0.8235]]}, "definitions": "The barrier for holes is the channel's valence edge less the insulator's, and that for electrons is the insulator's conduction edge less the channel's. By our own rule, the glass's valence edge passes over one filled level for every 20 anions, which in oxides usually puts it 0.2 to 0.7 eV under the highest, and with nitrogen can put it further. Its conduction edge passes over up to as many empty levels that are spread over fewer than ten atoms.", "run_times": ["r²SCAN and HSE06 on the channel in our DFT code, 2 runs (3 to 12 atoms): 10 to 58 s each on 16 vCPUs (AMD EPYC).", "melt, quench and vibrations of the glass with PET-MAD, 6 runs (114 atoms): 2,234 to 2,953 s each on 4 vCPUs (AMD EPYC).", "r²SCAN relaxation of the glass in our DFT code, 6 runs (114 atoms): 148 to 634 s each on 16 vCPUs (AMD EPYC, Intel Xeon).", "levels of the glass in our DFT code, once with HSE06 and twice with dielectric-dependent PBE0, 6 runs (114 atoms): 408 to 4,064 s each on 16 vCPUs (AMD EPYC, Intel Xeon).", "melt and quench of the film with PET-MAD, 16 runs (147 atoms): 1,257 to 2,269 s each on 4 vCPUs (AMD EPYC, Intel Xeon).", "relaxation of the sheet on the film with PET-MAD and D3, 16 runs (183 atoms): 307 to 753 s each on 4 vCPUs (AMD EPYC, Intel Xeon).", "r²SCAN+rVV10 relaxation of the stack in our DFT code, 16 runs (183 atoms): 97 to 170 s each on 16 vCPUs (AMD EPYC)."]}